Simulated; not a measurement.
{"formula": "VMo2Pd8", "space_group": "C2/m", "property": "orbital make-up of the electronic states", "method": {"name": "r²SCAN, with Löwdin's projections of the states", "program": "our DFT code", "known_error": "In our tests on 61 crystals, our DFT code and VASP agreed within 0.05 eV on a centre and 1 point on a share nine times in ten, but another choice of orbitals often changes a share by 10 to 60% of itself, and typically moves a centre by 0.1 eV, or by 0.3 for an early metal's d and 0.7 for a metal's p."}, "notes": ["Our DFT code projects the states on free atoms' orbitals, made orthogonal by Löwdin's method, and our own script averages over energy, so counts and shares are approximate.", "A shell's centre is the mean energy of the middle 80% of its filled states, over all its element's atoms, and its marks are the means around their 10% and 90% points. Its count includes its share of the bonds, so a formally empty shell has one too.", "Energies are from the Fermi level, and states are counted down to −12 eV, or −17 for V 3d and Mo 4d. A shell may have gaps between its marks, so its centre is a mean and needn't be a level. Weight in a distant band can pull a mark far out, and the centre too.", "Densities of states are of both spins, and are converged to about 5%, except beside narrow peaks and in dips. Those at the Fermi level are averaged over about 0.1 eV, so beside a steep edge they take in its tail.", "The rest of the states lies in shells that aren't named, such as most elements' outer s, or in no orbital, as between the atoms. Most metals' empty p shells aren't projected on, so their neighbours' counts and shares take in part of that weight.", "The remaining notes are on the crystal's structure and ground state.", "r²SCAN can give a metal moments that are too large, or that the real one lacks, and can choose the wrong order."], "structure": {"cell": {"a": 14.172, "b": 3.863, "c": 6.164, "beta": 104.74}, "sites": [["V", "2a", 0, 0, 0], ["Mo", "4i", 0.2714, 0, 0.376], ["Pd", "4i", 0.0913, 0, 0.4475], ["Pd", "4i", 0.1819, 0, 0.9134], ["Pd", "4i", 0.3639, 0, 0.8171], ["Pd", "4i", 0.4529, 0, 0.2685]], "relaxed_in": "r²SCAN", "starting_structure": "a calculated one from the Alexandria database"}, "values": {"filled_shells": {"V 3d": {"electrons_per_atom": 3.7, "centre_eV": -1.85, "lower_mark_eV": -4.7, "upper_mark_eV": -0.2}, "Mo 4d": {"electrons_per_atom": 5.1, "centre_eV": -2.57, "lower_mark_eV": -5.2, "upper_mark_eV": -0.4}, "Pd 4d": {"electrons_per_atom": 9.2, "centre_eV": -3.19, "lower_mark_eV": -5.1, "upper_mark_eV": -1.1}}, "states_at_the_fermi_level_per_eV_per_atom": 0.79, "mean_states_per_eV_per_atom_in_ranges_from_the_fermi_level": {"−1.5 to 0 eV": 1.1, "−0.3 to 0 eV": 0.99, "0 to 0.3 eV": 0.77, "0 to 1.5 eV": 0.71}, "shares_at_the_fermi_level_percent": {"Pd 4d": 42, "Mo 4d": 27, "V 3d": 18, "the rest": 13}, "states_at_the_fermi_level_per_eV_per_atom_of_its_element": {"V 3d": 1.57, "Mo 4d": 1.19, "Pd 4d": 0.46}}, "ground_state": {"method": "r²SCAN", "program": "our DFT code", "energy_above_hull_meV_per_atom": 34, "magnetic_order": "antiferromagnetic"}, "notes_on_the_results": {"notes": ["Within 1.5 eV of the Fermi level the density of states, per eV and atom and averaged over about 0.1 eV, is highest (1.38) at the lower end of that range. Within 1.5 eV of the Fermi level it is lowest (0.57) at +1.00 eV."]}, "run_times": {"this_property": ["Our DFT code, r²SCAN single point with density of states (22 atoms, 180 k-points, 1,100-point k-mesh for the density of states, spin-polarised): 11 min on 16 vCPUs (Intel Xeon)."]}}